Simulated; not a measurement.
{"formula": "InTaF6", "space_group": "Fm-3m", "property": "elastic stiffness", "method": {"name": "r²SCAN, from the stresses under strains of about 1% with the atoms relaxed, at 0 K", "program": "dft", "known_error": "In our tests of r²SCAN on semiconductors and insulators without moments, the bulk modulus was typically 6% from the measured one (167 crystals), and the shear modulus 4%, mostly too high (57)."}, "notes": ["The constants are the independent ones, in Voigt's notation.", "The values leave out spin–orbit coupling.", "The remaining notes are on the crystal's structure and ground state.", "The gap of a halide in r²SCAN is typically 25 to 35% too narrow, by our tests.", "With spin–orbit coupling a gap in r²SCAN is usually too narrow, so it needn't be nearer the real one than the gap without."], "caution": "Some of these results are doubtful; see the notes after them.", "values": {"bulk_modulus_GPa": null, "shear_modulus_GPa": null, "young_modulus_GPa": null, "poisson_ratio": null, "elastically_stable": null, "elastic_constants_GPa": {"C11": 29.5, "C12": 6.3, "C44": 0.2}, "density_g_per_cm3": 3.31}, "structure": {"cell": {"a": 9.369}, "sites": [["In", "4a", 0, 0, 0], ["Ta", "4b", 0.5, 0.5, 0.5], ["F", "24e", 0.2964, 0, 0]], "relaxed_in": "r²SCAN", "starting_structure": "a calculated one, made by putting other elements into a structure from the Materials Project or the Crystallography Open Database and relaxing it with the learned potential PET-OMat"}, "ground_state": {"method": "r²SCAN", "program": "dft", "energy_above_hull_meV_per_atom": 27, "magnetic_order": "none"}, "notes_on_the_results": {"notes": ["Hill's mean would give a bulk modulus of 14.0 GPa and a shear modulus of 2.6 GPa. Those may be far off, and don't count as results, since the strain ε₆ costs too little to tell whether the crystal is mechanically stable.", "The remaining notes are on the crystal's structure and ground state.", "The crystal lies 27 meV per atom above another structure of this formula, one built by analogy with a form of InTaCl₆, in space group P1."]}, "run_times": {"this_property": ["r²SCAN relaxation in a fixed cell for the elastic constants, 3 runs (8 atoms, 5×5×5 k-mesh): from 7 s (1 step) to 18 s (4 steps) on 4 vCPUs (AMD EPYC), summing to 40 s."]}}